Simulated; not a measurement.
{"formula": "Na3CeI6", "space_group": "C2", "property": "effective masses", "method": {"name": "r²SCAN+U without spin–orbit coupling or phonons, as the bare bands' conductivity masses, averaged over each edge's carriers at 300 K", "program": "The DFT code and BoltzTraP2 26.3.1"}, "notes": ["A carrier's mass is the harmonic mean over directions.", "The distance to the next band is the least at one k-point, among the states within 0.1 eV of the edge.", "A density-of-states mass is that of one band with both spins which would hold as many carriers.", "Spin–orbit coupling on its heavy atoms can change the masses markedly.", "The moments are held in their order, which a real crystal may have lost at 300 K. Another order, even of nearly the same energy, can halve or double a heavy mass.", "Values are capped at 50 mₑ. A heavier mass is only rough, and the interpolation's noise can make it far too light.", "These masses can depend strongly on the U, and with the same U two codes differed by a quarter in one of our tests. Real carriers in such a crystal may hop as small polarons, which are left out.", "Coordinates of k are in the reciprocal axes of the conventional cell.", "The remaining notes are on the crystal's structure and ground state.", "In our tests on UO₂, CeO₂ and CeF₃, the gap in r²SCAN+U was about 1 to 3 eV too narrow (against the measured gaps in Chen and Kaltsoyannis, J. Phys. Chem. C 126, 11426, 2022; Lukens et al., Chemical Science, 2023; and Itoh et al., Journal of Luminescence, 2009).", "r²SCAN+U can choose the wrong magnetic order, or give one to a crystal that really has none."], "caution": "Some of these results are doubtful; see the notes after them.", "values": {"electron_mass_mₑ": "over 50", "electron_masses_by_direction_mₑ": {"along [101]": "over 50", "along b": "over 50", "along [10−1]": "over 50"}, "electron_density_of_states_mass_mₑ": 28, "effective_density_of_conduction_states_at_300_K_per_cm3": 3.7e+21, "conduction_bottom_at": "zone-boundary point k = (0, 1, 0.5)", "distance_to_the_next_conduction_band_of_its_spin_eV": 0.0, "distance_to_the_conduction_bottom_of_the_other_spin_eV": 0.88, "hole_mass_mₑ": "over 50", "hole_masses_by_direction_mₑ": {"at 2° from [101]": "over 50", "at 2° from [10−1]": "over 50", "along b": "over 50"}, "hole_density_of_states_mass_mₑ": 21, "effective_density_of_valence_states_at_300_K_per_cm3": 2.4e+21, "valence_top_at": "zone-boundary point k = (0, 1, 0)", "distance_to_the_next_valence_band_of_its_spin_eV": 0.58, "distance_to_the_valence_top_of_the_other_spin_eV": 0.59}, "structure": {"cell": {"a": 7.965, "b": 13.713, "c": 7.917, "beta": 109.85}, "sites": [["Na", "2a", 0, 0, 0], ["Na", "2a", 0, 0.3342, 0], ["Na", "2b", 0, 0.8351, 0.5], ["Ce", "2a", 0, 0.6652, 0], ["I", "4c", 0.2402, 0.8294, 0.2463], ["I", "4c", 0.2445, 0.6695, 0.7585], ["I", "4c", 0.2474, 0.5017, 0.2415]], "relaxed_in": "r²SCAN+U (U = 1 eV on Ce)", "starting_structure": "a guess, made by putting other elements into another crystal's structure, and relaxing or resizing it with learned potentials"}, "ground_state": {"method": "r²SCAN+U", "program": "dft", "energy_above_hull_meV_per_atom": 5, "magnetic_order": "ferromagnetic", "kind_of_order_is_decided_in_this_method": false}, "notes_on_the_results": {"notes": ["Electrons, whose edge lies at the zone-boundary point k = (0, 1, 0.5): 130 mₑ along [101], 280 along b and 440 along [10−1], with a harmonic mean of 220. Their density-of-states mass, that of one band with both spins which would hold as many carriers as all their valleys do, is 27.8 mₑ. At the edge's own wavevector, the next band of its spin lies 0.02 eV higher. Among the states within 0.1 eV of the edge, that vertical distance falls to zero. The other spin's edge lies about 0.88 eV higher.", "The valence band comes within 0.02 eV of its top at the zone-boundary point k = (0, 1, 0.5) too.", "Holes, whose edge lies at the zone-boundary point k = (0, 1, 0): 75000 mₑ at 2° from [101], 87000 at 2° from [10−1] and over 100000 along b, with a harmonic mean of 95000. Their band comes within 0.02 eV of that edge at the zone-boundary point k = (0, 1, 0.5), where the gap counts as direct. Their density-of-states mass, that of one band with both spins which would hold as many carriers as all their valleys do, is 20.9 mₑ. At the edge's own wavevector, the next band of its spin lies 0.58 eV lower. Among the states within 0.1 eV of the edge, that vertical distance is no smaller. The other spin's edge lies about 0.59 eV lower.", "HSE06 puts the valence top at Γ, so the holes' masses may differ from these.", "The gap of these bands, 2.11 eV, is well under HSE06's, 3.94, so their edges may be other states than the real ones, or have other shapes.", "The conduction band may be cerium's 4f, which r²SCAN misplaces.", "The interpolation failed our checks on a uniform k-mesh of 135 points, so these masses are from one of 360, with any finer points near the band edges.", "The remaining notes are on the crystal's structure and ground state.", "The magnetic order is undecided, since the lowest states are too close to rank with confidence. The spins lie 7.9 Å or more apart and hardly couple, so they would be paramagnetic at all but the lowest temperatures."], "on_the_method": {"known_error": "We have no test on magnets or on bands as narrow as its electrons' and holes', whose masses depend strongly on the functional and the U, and whose real carriers often hop as small polarons."}}, "run_times": {"this_property": ["r²SCAN+U single point with band energies, 9 runs (10 atoms, 96 k-points, spin-polarised): from 29 s (bands at 1 k-point) to 6.3 min (bands at 320 k-points) on 16 vCPUs, summing to 25 min.", "BoltzTraP2, band interpolation and Boltzmann transport, 2 runs (10 atoms, 4 bands): 4 s (46 irreducible k-points) and 5 s (128 irreducible k-points) on 4 vCPUs (AMD EPYC).", "Together these used 6.6 vCPU-hours."]}}